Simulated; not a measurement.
{"formula": "Ca2Au3Ga4Sn", "space_group": "P-4m2", "property": "Mössbauer parameters", "of": {"nucleus": "119Sn"}, "method": {"name": "r²SCAN", "program": "dft", "known_error": "In our tests its isomer shifts missed 27 measured ones by 0.12 mm/s on average, and its splittings were typically a quarter off, and too large for tin(II)."}, "notes": ["The parameters are for atoms at rest. Velocities are for the γ ray of 23.87 keV. The splitting has the sign of eQVzz, for the excited level's tabulated quadrupole moment Q of −132 mb (Stone, IAEA, INDC(NDS)-0833, 2021).", "The isomer shift is against CaSnO₃ or SnO₂, from the density at the nucleus by a straight line that is fitted to the measured shifts of 27 sites. How well it ranks similar crystals hasn't been tested.", "Spin–orbit coupling is left out, which can move the gradients at and beside Au and Sn. In our tests it moved some heavy elements' by next to nothing, and Bi's in Bi₂Se₃ by over half."], "values": {"sites": {"Sn": {"isomer_shift_mm_per_s": 1.97, "quadrupole_splitting_mm_per_s": 0.97, "Vzz_1e21_V_per_m2": -11.7, "asymmetry": 0, "Vzz_axis": "along c"}}}, "structure": {"cell": {"a": 4.301, "c": 11.286}, "sites": [["Ca", "2g", 0, 0.5, 0.2593], ["Au", "1a", 0, 0, 0], ["Au", "2g", 0, 0.5, 0.6307], ["Ga", "1c", 0.5, 0.5, 0.5], ["Ga", "1d", 0, 0, 0.5], ["Ga", "2g", 0, 0.5, 0.8508], ["Sn", "1b", 0.5, 0.5, 0]], "relaxed_in": "r²SCAN", "starting_structure": "a calculated one from the Alexandria database"}, "ground_state": {"method": "r²SCAN", "program": "dft", "energy_above_hull_meV_per_atom": 24, "magnetic_order": "none"}, "notes_on_the_results": {"notes": ["By Löwdin's projections, Sn's valence shell holds 1.27 s and 2.72 p electrons, of which the p orbital along the axis of Vzz holds 0.96 electrons, and the two across it 0.88 each on average. These counts move charge from anions to cations, so they compare only between sites with like neighbours, and to about 0.03 electron. In our tests an imbalance of under 0.2 electron followed the gradient poorly. In a few test crystals an s electron was worth about +3.6 mm/s of shift, and a p electron −0.4."]}, "run_times": {"this_property": ["r²SCAN single point with electric field gradients, 2 runs (10 atoms): 22 s (1,960 k-points) and 22 s (968 k-points) on 16 vCPUs (AMD EPYC).", "r²SCAN single point (10 atoms, 384 k-points): 31 s on 4 vCPUs (AMD EPYC).", "Together these used 14 vCPU-minutes."]}}